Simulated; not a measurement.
{"formula": "Ge3Si13", "space_group": "P1", "property": "pair of antisites", "of": {"defect": "Ge and Si on each other's sites", "charge": 0}, "method": {"name": "r²SCAN supercell, relaxed in a fixed cell", "program": "dft", "known_error": "It wasn't checked against measurement; in our tests larger cells changed it by up to 0.52 eV, and may change it by more where the two atoms aren't neighbours or leave their sites."}, "notes": ["Two nearby atoms of unlike elements, from among Ge and Si, were exchanged in a supercell of 64 atoms that repeats every 10.3 Å, and all atoms were relaxed in the fixed cell.", "Only the neutral defect was calculated, though in a crystal with a gap a charged one may cost less.", "An element's sites are numbered in the order in which the structure lists them."], "structure": {"cell": {"a": 6.714, "b": 10.254, "c": 10.255, "alpha": 81.78, "beta": 70.9, "gamma": 83.74}, "sites": [["Ge", "1a", 0, 0, 0], ["Ge", "1a", 0.0008, 0.3736, 0.8759], ["Ge", "1a", 0.3724, 0.6059, 0.046], ["Ge", "1a", 0.5001, 0.8155, 0.062], ["Ge", "1a", 0.8728, 0.6735, 0.3581], ["Ge", "1a", 0.8739, 0.5506, 0.7305], ["Si", "1a", 0.0004, 0.2499, 0.2506], ["Si", "1a", -0.0003, 0.8787, 0.3754], ["Si", "1a", 0.0002, 0.755, 0.7478], ["Si", "1a", 0.0025, 0.498, 0.4966], ["Si", "1a", 0.3723, 0.8614, 0.2995], ["Si", "1a", 0.3725, 0.7369, 0.6708], ["Si", "1a", 0.3736, 0.1109, 0.5464], ["Si", "1a", 0.3746, 0.2329, 0.1717], ["Si", "1a", 0.3747, 0.4839, 0.4215], ["Si", "1a", 0.378, 0.9884, 0.9176], ["Si", "1a", 0.3794, 0.3597, 0.7941], ["Si", "1a", 0.4931, 0.6882, 0.4384], ["Si", "1a", 0.4962, 0.5636, 0.8082], ["Si", "1a", 0.499, 0.0631, 0.3134], ["Si", "1a", 0.5004, 0.1896, 0.9363], ["Si", "1a", 0.5008, 0.3127, 0.5613], ["Si", "1a", 0.5001, 0.4338, 0.1894], ["Si", "1a", 0.5002, 0.9393, 0.6854], ["Si", "1a", 0.8718, 0.1713, 0.857], ["Si", "1a", 0.8725, 0.0487, 0.2369], ["Si", "1a", 0.8722, 0.4203, 0.1126], ["Si", "1a", 0.8748, 0.2968, 0.4835], ["Si", "1a", 0.8739, 0.9249, 0.6084], ["Si", "1a", 0.8776, 0.7947, 0.982], ["Si", "1a", 0.9948, 0.6234, 0.1228], ["Si", "1a", 0.9994, 0.1264, 0.6239]], "relaxed_in": "r²SCAN", "starting_structure": "a calculated one from the Open Quantum Materials Database"}, "values": {"energy_to_exchange_two_nearby_atoms_eV": -0.01}, "ground_state": {"method": "r²SCAN", "program": "dft", "energy_above_hull_meV_per_atom": 5, "magnetic_order": "none"}, "notes_on_the_results": {"notes": ["The cheapest pair is Ge1–Si12 (5.50 Å), whose exchange takes −0.01 eV. Since that is below zero, the crystal is lower with some atoms exchanged than in this order.", "The mean distance to the atoms that were nearest to each site goes from 2.40 to 2.36 Å with Si on Ge1's site (4 Si) and from 2.37 to 2.41 Å with Ge on Si12's site (1 Ge and 3 Si).", "The crystal's gap in r²SCAN is 0.75 eV, and the swap leaves no level deep in it, and no free electrons or holes.", "A learned potential (PET-OMat) gave DFT its first guesses, and found no other low minimum by pushing the atoms around this pair, leaving aside any in which it goes back. Also relaxed: Ge1–Si18 (3.89 Å), at the same energy; Ge1–Si8 (4.53 Å), at the same energy; Ge1–Si7 (4.55 Å), at the same energy; Ge1–Si20 (2.40 Å), at the same energy; Ge6–Si12 (4.53 Å), at the same energy; Ge1–Si10 (2.39 Å), at the same energy; Ge6–Si8 (5.53 Å), at the same energy; Ge1–Si2 (3.87 Å), at the same energy; Ge1–Si16 (5.49 Å), at the same energy; Ge6–Si12 (4.49 Å), at the same energy; Ge4–Si12 (3.88 Å), at the same energy; Ge6–Si7 (5.49 Å), at the same energy; and 87 more. Further pairs were relaxed only with that potential, which can't rule out another Ge2–Si2 (6.67 Å), Ge2–Si5 (7.11 Å), Ge6–Si21 (3.95 Å) and 90 more.", "The remaining notes are on the crystal's structure and ground state.", "At its size, the gap in r²SCAN is typically 20 to 40% too narrow, by our tests, and can be under half the real one."]}, "run_times": {"this_property": ["The learned potential PET-OMat, relaxations of a supercell with an antisite pair (64 atoms, 193 defect positions): 2.3 min on 16 vCPUs (Intel Xeon).", "r²SCAN relaxation in a fixed cell, 96 runs (64 atoms, 8 k-points): from 17 s to 28 s (both of those: 4 steps) on 16 vCPUs, summing to 36 min.", "r²SCAN single point, 287 runs: from 8 s (32 atoms, 16 k-points) to 70 s (64 atoms, 36 k-points) on 16 vCPUs, summing to 3.0 h.", "Together these used 59 vCPU-hours.", "Its runs, timed or not, include those on the perfect crystal."]}}